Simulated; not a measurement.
{"formula": "FePS3", "space_group": "C2/m", "property": "the optical frequencies, with the atoms that move in each", "method": {"name": "lattice dynamics at Γ, starting from the crystal as relaxed in PBEsol", "program": "our DFT code", "run_in": "PBEsol", "as_run": ["Our DFT code calculated the vibrations at Γ by perturbation theory in PBEsol, for the relaxed crystal."], "in_general": "The harmonic frequencies at the zone centre of the primitive cell are calculated in the ground state's own method and magnetic order, for a metal or an insulator. They leave out the longitudinal shift, anharmonicity and the rest of the zone, so they can't show that a crystal is stable. Against 15 or more crystals' measurements, r²SCAN's and HSE06's highest frequency was typically 2 or 3% off, more if soft. Our DFT code gives the force constants, or VASP the forces on displaced atoms, from which our own scripts take them. The scripts impose the crystal's symmetry and the acoustic sum rule, and find the modes."}, "notes": ["Our DFT code calculated the vibrations at Γ by perturbation theory in PBEsol, for the relaxed crystal."], "caution": "Some of these results are doubtful; see the notes after them.", "structure": {"cell": {"a": 5.719, "b": 9.884, "c": 6.198, "beta": 108.85}, "sites": [["Fe", "4g", 0, 0.1667, 0], ["P", "4i", 0.4341, 0, 0.8167], ["S", "4i", 0.2138, 0, 0.2304], ["S", "8j", 0.2649, 0.315, 0.2288]], "relaxed_in": "PBEsol", "starting_structure": "a measured one from the Crystallography Open Database"}, "values": {"lowest_optical_vibration_at_Γ_in_cm⁻¹": -85, "highest_vibration_at_Γ_without_the_longitudinal_shift_in_cm⁻¹": 504}, "notes_on_the_results": {"notes": ["Optical vibrations at Γ in cm⁻¹, each with the element that has the largest share of its kinetic energy: 85i (66% S), 135 (68% Fe), 164 (56% Fe), 187 (79% S), 189 (78% S), 217 (74% S), 222 (83% S), 225 (74% S), 226 (83% S), 231 (72% S), 232 (67% S), 270 (71% S), 276 (91% S), 281 (84% S), 283 (71% S), 306 (49% S), 306 (54% Fe), 309 (52% Fe), 311 (96% S), 313 (53% Fe), 329 (90% S), 372 (72% S), 441 (61% P), 443 (60% P), 476 (55% P), 478 (55% P), 504 (90% P).", "An imaginary frequency means that in PBEsol the crystal would distort along that vibration. Moving the atoms along the vibration at 85i cm⁻¹ would lower the space group to Cm.", "By site, the lowest vibration's kinetic energy is 42% S2, 32% P and 24% S1.", "With an imaginary vibration, no element's frequency in step with its copies is given, nor the root mean square of all."], "on_the_method": {"caveats": ["An imaginary frequency means that in PBEsol the crystal would distort along that vibration."]}}, "run_times": {"this_calculation": ["Our DFT code, PBEsol DFPT Γ-point phonons with their ground state (10 atoms, 567 k-points): 2.1 min on 16 vCPUs (AMD EPYC)."]}}